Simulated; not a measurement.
{"formula": "YMg2Ag2", "space_group": "I4/mmm", "property": "Bader charges", "method": {"name": "r²SCAN, with Bader's analysis of the density", "program": "our DFT code", "known_error": "In our tests on over 100 crystals, our DFT code's and VASP's mean charges of an element differed by 0.01 e in the median, and by about 0.3 e at most, in perchlorates, where our DFT code's match a calculation with all the electrons."}, "notes": ["A Bader charge is not an oxidation state: in a salt it's usually smaller, and in an alloy it also counts how the atoms share the space.", "Our own script averages the atoms' charges, and gives any maximum of the density on a bond between two like atoms of a non-metal or metalloid to those atoms.", "Electrons between the atoms, as in an electride, count as an atom's unless the density has a maximum there."], "values": {"mean_charges_e": {"Y": 1.71, "Mg": 1.37, "Ag": -2.23}, "mean_basin_volumes_Å3": {"Y": 18.5, "Mg": 8.1, "Ag": 38.0}}, "structure": {"cell": {"a": 4.176, "c": 12.698}, "sites": [["Y", "2a", 0, 0, 0], ["Mg", "4d", 0, 0.5, 0.25], ["Ag", "4e", 0, 0, 0.3944]], "relaxed_in": "r²SCAN", "starting_structure": "a calculated one from the Open Quantum Materials Database"}, "ground_state": {"method": "r²SCAN", "program": "our DFT code", "energy_above_hull_meV_per_atom": 58, "magnetic_order": "none"}, "run_times": {"this_property": ["Our DFT code, r²SCAN single point with Bader charges (5 atoms, 800 k-points): 13 s on 4 vCPUs (Intel Xeon)."]}}